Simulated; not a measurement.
{"property": "capture of carriers at a defect's level", "host": "α-Al₂O₃", "formula": "Al2O3", "space_group": "R-3c", "defect": "an interstitial Ir", "symbol": "Ir_i", "level": "(+2/+1)", "series": ["Capture at the levels of Ir_i in α-Al₂O₃", "Capture at the (+2/+1) level of Ir_i in α-Al₂O₃, alone and with a neighbouring defect", "Capture at the (+2/+1) level of interstitials in α-Al₂O₃", "Capture at the (+2/+1) level of interstitial Ir, in several hosts"], "method": "Every value is calculated by DFT, and not measured, in our plane-wave PAW DFT code. Each is under its method's name: the screened hybrid HSE06; DD-r²SCAN, which is r²SCAN with a share of 1/ε∞ = 0.322 of unscreened exact exchange; the middle-range hybrid HISS; or plain r²SCAN, whose gap is too narrow. The cell has 190 sites, on r²SCAN's lattice, with one mean-value k-point and smooth cutoffs centred on 510 eV (HSE06 and HISS) and 570 eV (DD-r²SCAN and r²SCAN). Each charge's start came from a search of many sites, shapes and spins in r²SCAN and HSE06. HSE06 relaxed those starts. To find two states that a downhill path joins, one charge's structure is then given the other charge and relaxed. Each method relaxed both states at those spins, and followed each along the line through the minima, with closed shells kept unpolarised. Lower electronic states were searched for at both minima's structures, and not at the other points. The points take a looser SCF tolerance than the default, which moved a test's energy by under 0.2 meV. Where the carrier leaves its orbital on the defect, the difference of the two curves is extended as a straight line. Levels have Kumagai and Oba's correction (Phys. Rev. B 89, 195205), and count from that method's own band edges. The ions beyond the cell are added, as a second vibration that a point charge displaces, to the relaxation energies, Huang–Rhys factors, light, barriers and cross-sections. Cross-sections follow Alkauskas, Yan and Van de Walle (Phys. Rev. B 90, 075202), on each method's anharmonic curves. All take HSE06's electron–phonon coupling with the bands within 26 meV of the edge, uncorrected for the cell's charge, and a point charge's Sommerfeld factor at HSE06's harmonic mean mass. That analysis is by our own code. There is no spin–orbit coupling, dispersion term, vibrational entropy or narrowing of the gap by vibrations.", "lab_check": {"result": "This kind missed most of the marks that were set before it was compared with measurements. Only its levels passed. The figures are HSE06's, mostly for Si, Ge and GaN, and no gate oxide or silicon nitride was checked.", "levels": "Passed in HSE06 and DD-r²SCAN, and missed in the other two. 55 of 57 were found, and missed by 0.13 eV on average (10% of the gap), and by up to 0.67. DD-r²SCAN's missed by 0.13, HISS's by 0.18 and r²SCAN's by 0.28. Differences within a host missed by 0.14 eV, which is 90% of their mean size, though those over 0.2 eV had the right sign in 93% of pairs. The only three in oxides (Ga₂O₃ and ZnO) were all about 0.4 eV too shallow (34 to 71% of their depth). HSE06's gaps of GaN and AlN are 8% too narrow, and the other hybrids' 5 to 16% too wide. Oxides' gaps may be further off.", "relaxation_energies": "Missed. 20 were too large by 0.17 eV on average (53% of the measured mean), as an offset and not a factor, and the other hybrids' were larger still. In GaN about 0.07 eV of that comes from how the measured ones are defined. Changes within a host were good to 28%, and those over 0.1 eV had the right sign in 96% of pairs. Ten phonon energies were 37% too low, largely as they leave out the ions beyond the cell.", "light": "Missed. All 16 energies were too low, by 0.45 eV on average (17%; DD-r²SCAN's missed by 12% and HISS's by 11%) and by up to 1.3 in ZnO, though changes over 0.2 eV within a host all had the right sign. Ten widths in GaN were within 11% on average, but their order was unreliable.", "cross_sections": "Missed badly. 30 of 44 got a value. The 16 that release under three times their relaxation energy were off by a median factor of 10, and by up to 10⁵. The other 14 were off by a median factor of about 6,000, and by up to 10¹⁰ or more, nearly all too low, as were all 7 at attractive centres.", "barriers": "Missed. The cross-sections' own had a value for only 11, which missed by 0.02 eV on average, or as much as their size. Of the 16 classical barriers on the curves, 8 were under 0.1 eV, and the rest were 0.12 to 2.3 eV. So a high barrier or a small cross-section here doesn't show that the real capture is slow."}, "known_error": "A random sample, of 69 levels of 25 defects, was repeated in HSE06 in a cell about twice as large, at one k-point. In gaps over 2 eV the levels moved by 0.3% of the gap on average, the relaxation energies by 1.5% of their mean and the barriers by 5% of theirs. In narrower gaps those were 1.3%, 7% and 27%, the last mostly in a few cases. Cross-sections typically moved under twofold, but at worst by over 10⁵ (in Ge). By the later, fuller set of those repeats, about one in nine distances between the minima, and one in seven Huang–Rhys factors, moved by 10% or more. Searching 26 crossings in all coordinates changed their barriers by about 20% of their mean, and lowered 5 by over 0.1 eV. In a small cell, VASP's HSE06 repeated 172 sums of the two relaxation energies to 0.3% of their mean in the wider gaps, and to 0.5% in the narrower. In one more it ended in another electronic state, and was 55% higher. A barrier that rests on an extended curve is rough. Searching 47 defects again, with three times the random moves, found a state that was over 0.1 eV lower at 5 of their 154 stable charges (3%), all in oxides.", "definitions": "Q is the mass-weighted distance along the straight line from the higher charge's minimum (x = 0) to the lower's (x = 1). A charge's relaxation energy is its energy at the other's structure above its own minimum. Its phonon energy is from the cell's curvature along Q about that minimum, and its Huang–Rhys factor counts the phonons in its relaxation. A barrier on the curves is the least classical energy at which the two states meet, with the carrier at its band's edge. Tunnelling or a crossing off the line can make a real activation energy far lower, and a repulsive centre's field adds to it. Marcus's is (released − λ)²/4λ, for the mean relaxation energy λ, where the two are within twofold. A capture is inverted if it releases more than the final charge's relaxation energy. Light's energies are vertical ones, between the level and that band's edge. They're given where they lie in the gap and both charges keep the carrier on the defect, and don't show that it glows. A width is at half height, for a Gaussian. It takes one vibration along the line for all those in the cell, and so is narrower than they would give wherever soft and stiff ones both take part. A cross-section is for direct capture by many phonons alone, into one final structure, and is the coefficient over √(3kT/m), with the density-of-states mass. It leaves out capture through excited or hydrogen-like states, other vibrations, Auger capture and light, so a real one can be far larger. The carrier is taken to be in its band, though many oxides trap holes by themselves. A host's atom between the sites, with an empty site beside it, has sometimes just swung aside by about 1 Å, with its bonds whole. A small v is a vacancy.", "band_gap_eV": {"HSE06": 8.11, "DD-r²SCAN": 10.15, "HISS": 9.45, "r²SCAN": 7.15}, "level_above_valence_band_eV": {"HSE06": 4.55, "DD-r²SCAN": 5.74, "HISS": 5.32, "r²SCAN": 3.78}, "distance_between_the_minima_u½Å": {"HSE06": 4.44, "DD-r²SCAN": 4.67, "HISS": 4.64, "r²SCAN": 4.57}, "longest_move_of_an_atom_Å": {"HSE06": 0.27, "DD-r²SCAN": 0.29, "HISS": 0.29, "r²SCAN": 0.29}, "part_of_each_relaxation_energy_from_ions_beyond_the_cell_eV": 0.39, "states": [{"charge": 2, "net_spin_μB": 1, "structure_in_HSE06": "One Ir lies between the sites, with 6 O at 2.03 to 2.22 Å and 2 Al at 2.29 Å.", "relaxation_energy_eV": {"HSE06": 1.92, "DD-r²SCAN": 2.05, "HISS": 2.06, "r²SCAN": 1.88}, "phonon_energy_meV": {"HSE06": 26, "DD-r²SCAN": 25, "HISS": 26, "r²SCAN": 24}, "Huang_Rhys_factor": {"HSE06": 64.0, "DD-r²SCAN": 69.0, "HISS": 69.0, "r²SCAN": 65.0}}, {"charge": 1, "net_spin_μB": 0, "structure_in_HSE06": "One Ir lies between the sites, with 6 O at 2.00 to 2.54 Å and 2 Al at 2.20 to 2.36 Å.", "relaxation_energy_eV": {"HSE06": 1.93, "DD-r²SCAN": 2.04, "HISS": 2.04, "r²SCAN": 1.91}, "phonon_energy_meV": {"HSE06": 29, "DD-r²SCAN": 28, "HISS": 29, "r²SCAN": 28}, "Huang_Rhys_factor": {"HSE06": 57.0, "DD-r²SCAN": 61.0, "HISS": 61.0, "r²SCAN": 58.0}}], "electron_capture": {"reaction": "Ir_i(+2) + e⁻ → Ir_i(+1)", "centre": "attractive", "energy_released_eV": {"HSE06": 3.56, "DD-r²SCAN": 4.41, "HISS": 4.12, "r²SCAN": 3.37}, "Marcus's_barrier_eV": {"HSE06": 0.35, "DD-r²SCAN": 0.69, "HISS": 0.52, "r²SCAN": 0.29}, "emitted_light_eV": {"HSE06": 1.64, "DD-r²SCAN": 2.37, "HISS": 2.08, "r²SCAN": 1.47}, "its_width_at_0_K_eV": {"HSE06": 0.62, "DD-r²SCAN": 0.62, "HISS": 0.62, "r²SCAN": 0.61}, "absorbed_light_that_frees_the_carrier_eV": {"HSE06": 5.49, "DD-r²SCAN": 6.46, "HISS": 6.18, "r²SCAN": 5.26}, "doubts_on_the_cross_section": "With the coupling at Ir_i(+2) instead, HSE06 gives 1e-20 cm². An attractive centre often captures much faster through its hydrogen-like states.", "direct_multiphonon_cross_section_at_300_K_cm²": {"HSE06": 3.5e-18, "DD-r²SCAN": 1.2e-22, "HISS": 1.1e-20, "r²SCAN": 2e-17}, "its_range_among_the_hybrids_in_decades": 4.5, "in_HSE06": {"coupling_eV_per_u½Å": 0.025, "coupling_taken_at": "Ir_i(+1)", "Sommerfeld_factor_at_300_K": 20.0, "coefficient_at_300_K_cm³_per_s": 6.6e-11, "cross_section_cm²": {"150 K": 1.8e-18, "450 K": 9e-18}, "its_activation_energy_near_300_K_eV": 0.05}}, "hole_capture": {"reaction": "Ir_i(+1) + h⁺ → Ir_i(+2)", "centre": "repulsive", "energy_released_eV": {"HSE06": 4.55, "DD-r²SCAN": 5.74, "HISS": 5.32, "r²SCAN": 3.78}, "barrier_rests_on_an_extended_curve_in": "HSE06, DD-r²SCAN and HISS", "barrier_on_the_curves_eV": {"DD-r²SCAN": "over 2.5"}, "Marcus's_barrier_eV": {"HSE06": 0.9, "DD-r²SCAN": 1.67, "HISS": 1.31, "r²SCAN": 0.47}, "emitted_light_eV": {"HSE06": 2.63, "DD-r²SCAN": 3.69, "HISS": 3.27, "r²SCAN": 1.89}, "its_width_at_0_K_eV": {"HSE06": 0.66, "DD-r²SCAN": 0.67, "HISS": 0.67, "r²SCAN": 0.65}, "absorbed_light_that_frees_the_carrier_eV": {"HSE06": 6.48, "DD-r²SCAN": 7.77, "HISS": 7.37, "r²SCAN": 5.68}, "direct_multiphonon_cross_section_at_300_K_cm²": {"HSE06": "under 1e-24", "DD-r²SCAN": "under 1e-24", "HISS": "under 1e-24", "r²SCAN": 2.2e-23}, "in_HSE06": {"coupling_eV_per_u½Å": 0.013, "coupling_taken_at": "Ir_i(+2)", "Sommerfeld_factor_at_300_K": 0.0013}}, "agreement_between_methods": {"the_level_lies": {"in the gap's upper half": "HSE06, DD-r²SCAN, HISS and r²SCAN"}, "the_lower_barrier_on_the_curves_is": {"the electron's": "HSE06, DD-r²SCAN, HISS and r²SCAN"}, "the_electron's_capture_is": {"inverted": "HSE06, DD-r²SCAN, HISS and r²SCAN"}, "the_hole's_capture_is": {"inverted": "HSE06, DD-r²SCAN, HISS and r²SCAN"}, "range_of_λ_among_the_hybrids_as_percent_of_its_mean": 6}, "atoms_in_HSE06": {"orbital_that_takes_the_carrier": "By Löwdin's projections at x = 0.5 and one k-point, which can make like atoms differ, it has 60% on Ir1 (mostly d), 15% on O6 (mostly p) and 14% on O5 (mostly p), and 0% on the half of the atoms that is furthest from the defect.", "bonds_and_near_distances_that_change_most_Å_from_+2_to_+1": ["O6–Ir1 2.220 → 2.538", "Al3–O5 2.083 → 2.333", "O1–Al2 2.108 → 2.348", "Al2–O3 2.152 → 2.389", "Al2–O7 1.819 → 1.967", "Al1–O5 2.052 → 1.917"], "columns": "atom | place at x = 0, in Å from the defect's middle | move to x = 1, in Å | moments at x = 0 and 1, in μB | Bader charges likewise", "nearest_atoms": ["Ir1 | 0.00 0.00 0.00 | 0.06 -0.20 -0.13 | 0.64 0.00 | 0.66 0.14", "O1 | 1.71 -0.05 -1.10 | 0.11 -0.06 0.03 | 0.00 0.00 | -1.54 -1.54", "O2 | -1.71 0.05 1.10 | 0.05 -0.02 -0.07 | 0.00 0.00 | -1.54 -1.58", "O3 | -0.92 -1.46 -1.07 | -0.10 -0.13 -0.01 | 0.01 0.00 | -1.54 -1.53", "O4 | 0.92 1.46 1.07 | -0.02 -0.11 -0.07 | 0.01 0.00 | -1.54 -1.58", "O6 | -0.87 1.62 -1.24 | -0.07 0.19 -0.06 | 0.14 0.00 | -1.60 -1.72", "Al1 | 0.03 -0.07 2.29 | 0.04 0.00 -0.07 | 0.00 0.00 | 2.56 2.57", "Al2 | -0.03 0.07 -2.29 | -0.14 0.23 0.03 | 0.00 0.00 | 2.56 2.52", "Al3 | 0.03 -2.87 -0.20 | -0.02 0.00 0.00 | 0.00 0.00 | 2.59 2.58", "O7 | 0.74 -1.24 -3.29 | -0.06 0.08 0.03 | 0.00 0.00 | -1.72 -1.72"]}, "curves_in_HSE06": {"columns": "x | Q in u½Å | the cell's energy in eV above its own minimum, of Ir_i(+2) | of Ir_i(+1). Brackets mark a point that the curve leaves out, as one charge's electrons are changing their state there or before it, and a dash one that wasn't obtained.", "points": ["-0.90 | -4.01 | 1.432 | (4.243)", "-0.62 | -2.73 | 0.622 | 3.227", "-0.30 | -1.35 | 0.145 | 2.331", "0.00 | 0.00 | 0.000 | 1.530", "0.25 | 1.11 | 0.094 | 0.930", "0.50 | 2.22 | 0.378 | 0.440", "0.75 | 3.33 | 0.855 | 0.115", "1.00 | 4.44 | 1.530 | 0.000", "1.28 | 5.67 | 2.515 | 0.154", "1.55 | 6.86 | 3.687 | 0.610", "1.82 | 8.07 | (5.002) | 1.406", "2.10 | 9.34 | – | 2.604"]}, "host_crystal": {"primitive_cell_Å": ["-4.7596 0.0000 0.0000", "2.3798 -4.1219 0.0000", "-2.3798 1.3740 4.3321"], "supercell_matrix": [[-2, -3, -1], [0, 2, -1], [3, 0, -1]], "nearest_image_Å": 12.7, "means_over_directions_in_r²SCAN": {"optical_permittivity": 3.1, "static_permittivity": 10.1, "mean_longitudinal_optical_phonon_meV": 108}, "masses_of_one_band_and_valley_in_HSE06": {"electron": {"density_of_states": 0.38, "harmonic_mean": 0.38}, "hole": {"density_of_states": 2.1, "harmonic_mean": 0.9}}}, "run_times": ["HSE06 relaxation and search for lower electronic states in our DFT code, 3 runs (191 atoms): 19 to 31 s each on one H100.", "HSE06 in our DFT code: both charges' relaxations, the points of both curves, and the searches for lower electronic states (191 atoms): 186 s on one H100.", "HSE06 relaxation of the perfect supercell, and band edges in the primitive cell, in our DFT code (190 atoms): 22 s on one H200.", "HSE06 electron–phonon couplings with the band edges in our DFT code (191 atoms): 110 s on one H100.", "DD-r²SCAN in our DFT code: both charges' relaxations, the points of both curves, and the searches for lower electronic states (191 atoms): 269 s on one H100.", "DD-r²SCAN relaxation of the perfect supercell, and band edges in the primitive cell, in our DFT code (190 atoms): 15 s on one H100.", "HISS in our DFT code: both charges' relaxations, the points of both curves, and the searches for lower electronic states (191 atoms): 237 s on one H100.", "HISS relaxation of the perfect supercell, and band edges in the primitive cell, in our DFT code (190 atoms): 28 s on one H200.", "r²SCAN in our DFT code: both charges' relaxations, the points of both curves, and the searches for lower electronic states (191 atoms): 1,017 s on 32 vCPUs (AMD EPYC 9755).", "r²SCAN relaxation of the perfect supercell, and band edges in the primitive cell, in our DFT code (190 atoms): 20 s on 32 vCPUs (Intel Xeon)."]}